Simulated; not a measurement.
{"material": "amorphous SiO₂/largely crystalline HfO₂ with an oxide layer of 75% Be and 25% Sc", "family": "dipole layers between amorphous silica and largely crystalline hafnia", "design": {"dopant": "Sc", "codopant": "Be", "share": 75}, "added_cations_1e14_per_cm2": {"Be": 5.44, "Sc": 1.81}, "method": "Learned potentials made this structure. NEP89 quenched the two films, and PET-MAD relaxed them, and then, with every mass set to 25 u, melted the middle of the stack at 5000 K, held it at 3200 K for 4.5 ps, cooled it to 1400 K in 9 ps and then to 100 K, and relaxed it. r²SCAN at 500 eV (PAW, Γ point, dipole correction) then relaxed it for up to 12 steps, towards 0.12 eV/Å. Atoms tagged 0 stayed where the potentials put them, and those tagged 2 moved as one body. The undoped stacks' and crystalline oxides' values were calculated beforehand in the DFT code, with the same PAW files. A threshold shift is the vacuum step of a blank, which is the same stack with a layer of HfO₂, less this stack's.", "check_against_measurements": "This method missed its check: for six elements, differences between mean shifts were 0.32 V off, where 0.25 was allowed and predicting no change gives 0.44. That supports a large change's direction, and not its size. The other quantities are unchecked. No measured shift was compared for Be. Measured with Sc alone, in other stacks: −0.05 V for a whole film of its oxide, with fixed charge taken out (Adachi et al., ECS Transactions 11(4), 157, 2007).", "limits": "There is no silicon channel, gate metal or fixed charge, and the layer was put at the interface by hand. The potentials have no explicit long-range electrostatics. PET-MAD's energies favour large dipoles more than r²SCAN's do, so it probably exaggerates differences between layers. The slab's free faces can set its gap. The melt's height is fixed by an assumed volume for each oxide, which the added thickness mostly repeats.", "note": "This is one small glass. Its step scatters from glass to glass by 0.6 to 1.2 V, depending on the layer, so only the mean of many is a prediction. A state's shares are as the DFT code divides it among the atoms, and another division would give other shares.", "zero_of_the_shifts": "The blank only adds HfO₂ to HfO₂, which should shift nothing, yet its vacuum step lies 0.26 ± 0.05 V from that of the stack with no layer, for an unknown cause. So the zero of these shifts is unsure by about that much, and those from the blank were mostly more negative than the measured ones.", "threshold_shift_of_all_cells_V": {"mean": 0.051, "standard_error": 0.065, "cells": 128, "mean_from_the_stack_with_no_layer": 0.316}, "r2SCAN": {"vacuum_step_hafnia_less_silica_eV": -1.544, "slab_gap_eV": 4.587, "highest_filled_state_shares": {"O": 0.95, "Si": 0.0, "Hf": 0.04, "Be": 0.0, "Sc": 0.0}, "lowest_empty_state_shares": {"O": 0.41, "Si": 0.0, "Hf": 0.58, "Be": 0.0, "Sc": 0.01}, "threshold_shift_V": -0.074, "largest_force_left_eV_per_angstrom": 0.103, "dopants": {"Be": {"effective_coordination_number": 3.21, "oxygen_bond_angstrom": 1.593, "share_of_its_oxygens_on_Si": 0.21, "share_of_its_oxygens_on_Hf": 0.79}, "Sc": {"effective_coordination_number": 3.69, "oxygen_bond_angstrom": 1.991, "share_of_its_oxygens_on_Si": 0.43, "share_of_its_oxygens_on_Hf": 0.43}}, "Si_O_Si_bridges": 45, "oxygens_on_one_Si": 6, "O_O_bonds": 0}, "structure_from_the_learned_potentials": {"cell_angstrom": [10.5, 10.5, 28.0], "elements": "O O O O O O Si Si O Si Si O Si Si O O O Si O O O O O Si O Si O O O O O O Si O O Si Si Si O Si O O O O Si O O O Si O O Si Si Si O Si O O O Si O Si O O O Si O O O Si O O O Hf O Hf O O Hf O O O O O Hf Hf O O O O O O Hf O Hf O O O O Hf O O O O O O Hf Hf Hf Hf O O Hf O O O Hf Hf O O O Hf O O O Hf Hf Hf O Hf O O O Hf Hf O O Hf O O O O O Hf O Be Be O O O Be Be O Sc Be Be O O O O Sc", "tags": "01001011010111000000111110000110010111011001010100001110001000111111111121122112221212221211211211112221111212112222212221212222212112111211211111111111111111111", "positions_angstrom": [[6.141, 8.973, 7.398], [10.215, 3.921, 11.786], [9.391, 1.949, 9.158], [10.166, 5.298, 6.352], [1.035, 7.851, 10.016], [6.963, 2.756, 8.511], [8.324, 3.205, 9.275], [0.765, 8.204, 14.133], [1.742, 6.793, 5.58], [4.608, 8.869, 10.584], [8.683, 5.002, 6.958], [8.629, 10.482, 11.157], [8.663, 3.823, 12.19], [3.371, 9.907, 13.318], [5.403, 3.307, 6.553], [3.148, 7.397, 7.757], [1.824, 9.548, 8.081], [3.17, 6.574, 6.352], [3.683, 3.306, 8.531], [4.172, 9.455, 9.148], [7.757, 8.01, 12.126], [6.503, 1.104, 15.27], [9.445, 6.584, 10.816], [3.452, 3.531, 10.108], [4.574, 7.261, 10.376], [0.199, 6.823, 6.103], [8.494, 9.266, 6.674], [4.538, 7.1, 5.624], [6.724, 8.22, 5.103], [3.705, 2.258, 11.072], [0.206, 8.056, 12.623], [7.877, 6.436, 6.737], [0.592, 8.653, 8.668], [1.888, 3.948, 10.247], [10.077, 9.801, 9.152], [9.017, 0.39, 9.627], [0.403, 7.116, 11.311], [6.308, 10.208, 14.505], [7.638, 0.006, 8.913], [7.981, 6.531, 11.506], [4.74, 9.786, 14.221], [3.407, 5.007, 6.604], [8.854, 4.558, 8.532], [1.355, 5.919, 11.836], [5.357, 8.448, 6.041], [8.028, 5.307, 12.61], [4.016, 9.436, 6.383], [4.625, 3.078, 13.473], [8.147, 7.855, 5.892], [7.968, 3.675, 6.273], [6.979, 1.038, 6.565], [7.304, 10.127, 7.386], [3.395, 2.44, 12.68], [5.301, 5.875, 9.986], [3.642, 9.258, 11.842], [4.506, 4.257, 7.52], [0.11, 7.644, 7.504], [5.345, 5.358, 8.433], [5.56, 6.281, 14.644], [3.329, 9.028, 7.832], [9.567, 7.525, 5.124], [6.842, 2.643, 6.901], [7.915, 3.417, 10.81], [7.064, 10.359, 13.099], [6.081, 9.465, 10.856], [7.412, 9.57, 11.762], [4.435, 4.704, 10.7], [2.08, 9.197, 14.036], [6.834, 6.102, 10.456], [1.259, 4.305, 11.697], [1.379, 6.798, 14.797], [2.981, 0.969, 13.213], [10.36, 3.583, 22.895], [3.297, 9.323, 17.462], [8.656, 8.057, 17.146], [10.358, 10.274, 21.37], [5.109, 9.155, 21.082], [6.869, 5.311, 19.188], [5.199, 6.678, 18.754], [5.108, 6.433, 20.883], [5.109, 3.904, 21.073], [6.857, 3.584, 22.892], [1.557, 5.447, 17.281], [8.608, 9.159, 21.077], [5.074, 1.394, 18.706], [6.858, 5.022, 21.363], [10.361, 6.39, 22.835], [10.356, 1.14, 22.847], [6.827, 2.558, 18.917], [1.608, 9.154, 21.078], [10.367, 5.31, 19.222], [3.314, 5.31, 19.217], [1.608, 7.681, 22.467], [3.325, 0.031, 19.213], [3.282, 4.022, 17.569], [8.61, 3.908, 21.081], [10.285, 2.531, 19.026], [3.452, 7.833, 18.822], [8.67, 0.071, 17.246], [6.935, 9.269, 17.541], [5.116, 1.182, 20.886], [8.609, 6.436, 20.88], [3.356, 8.83, 22.897], [6.874, 0.072, 19.195], [5.078, 10.332, 17.32], [5.74, 7.683, 17.051], [6.773, 4.051, 17.546], [1.609, 2.434, 22.471], [8.629, 6.74, 18.8], [5.108, 7.683, 22.47], [10.396, 4.66, 15.574], [8.34, 6.598, 14.983], [10.361, 5.02, 21.364], [3.359, 6.387, 22.839], [1.613, 6.431, 20.881], [10.357, 8.831, 22.894], [3.358, 10.268, 21.369], [10.357, 9.307, 17.461], [6.858, 6.39, 22.838], [6.859, 8.832, 22.895], [8.61, 1.188, 20.886], [1.587, 1.418, 18.768], [1.61, 3.901, 21.077], [7.13, 9.073, 15.36], [3.36, 3.581, 22.894], [3.36, 5.02, 21.364], [8.608, 7.686, 22.465], [5.11, 2.436, 22.468], [3.361, 1.139, 22.838], [8.586, 1.417, 18.753], [1.605, 1.181, 20.889], [6.946, 7.887, 19.124], [6.92, 4.249, 15.386], [6.859, 10.274, 21.37], [10.37, 4.013, 17.59], [10.375, 0.015, 19.181], [5.026, 2.833, 17.11], [8.609, 2.436, 22.472], [1.53, 8.046, 17.135], [2.94, 4.541, 15.521], [6.863, 1.141, 22.846], [10.368, 7.863, 18.974], [3.36, 2.519, 19.007], [1.618, 6.725, 18.815], [8.59, 2.811, 17.063], [5.043, 7.301, 15.701], [2.261, 7.378, 15.915], [8.479, 2.774, 13.351], [2.114, 3.479, 12.798], [5.053, 5.253, 17.294], [7.035, 5.819, 14.743], [8.526, 8.102, 15.426], [8.617, 5.349, 17.279], [4.794, 4.384, 14.876], [1.421, 5.214, 15.5], [9.169, 5.58, 15.755], [3.646, 7.913, 15.919], [1.551, 2.87, 17.291], [10.106, 8.76, 15.165], [1.627, 0.04, 17.221], [7.867, 2.437, 15.11]]}, "structure_after_r2SCAN": {"cell_angstrom": [10.5, 10.5, 28.0], "elements": "O O O O O O Si Si O Si Si O Si Si O O O Si O O O O O Si O Si O O O O O O Si O O Si Si Si O Si O O O O Si O O O Si O O Si Si Si O Si O O O Si O Si O O O Si O O O Si O O O Hf O Hf O O Hf O O O O O Hf Hf O O O O O O Hf O Hf O O O O Hf O O O O O O Hf Hf Hf Hf O O Hf O O O Hf Hf O O O Hf O O O Hf Hf Hf O Hf O O O Hf Hf O O Hf O O O O O Hf O Be Be O O O Be Be O Sc Be Be O O O O Sc", "tags": "01001011010111000000111110000110010111011001010100001110001000111111111121122112221212221211211211112221111212112222212221212222212112111211211111111111111111111", "positions_angstrom": [[6.141, 8.973, 7.398], [10.246, 3.907, 11.8], [9.391, 1.949, 9.158], [10.166, 5.298, 6.352], [1.067, 7.875, 10.024], [6.963, 2.756, 8.511], [8.327, 3.203, 9.276], [0.781, 8.277, 14.152], [1.742, 6.793, 5.58], [4.627, 8.89, 10.589], [8.683, 5.002, 6.958], [8.638, 10.494, 11.156], [8.685, 3.851, 12.185], [3.413, 9.954, 13.33], [5.403, 3.307, 6.553], [3.148, 7.397, 7.757], [1.824, 9.548, 8.081], [3.17, 6.574, 6.352], [3.683, 3.306, 8.531], [4.172, 9.455, 9.148], [7.764, 8.024, 12.117], [6.52, 1.183, 15.259], [9.474, 6.632, 10.79], [3.477, 3.547, 10.112], [4.612, 7.28, 10.394], [0.199, 6.823, 6.103], [8.494, 9.266, 6.674], [4.538, 7.1, 5.624], [6.724, 8.22, 5.103], [3.758, 2.297, 11.099], [0.234, 8.072, 12.642], [7.877, 6.436, 6.737], [0.592, 8.653, 8.668], [1.913, 3.961, 10.253], [10.077, 9.801, 9.152], [9.02, 0.391, 9.624], [0.428, 7.141, 11.318], [6.34, 10.268, 14.52], [7.638, 0.006, 8.913], [8.01, 6.558, 11.476], [4.777, 9.821, 14.246], [3.407, 5.007, 6.604], [8.854, 4.558, 8.532], [1.366, 5.932, 11.843], [5.357, 8.448, 6.041], [8.079, 5.344, 12.579], [4.016, 9.436, 6.383], [4.652, 3.185, 13.507], [8.147, 7.855, 5.892], [7.968, 3.675, 6.273], [6.979, 1.038, 6.565], [7.304, 10.127, 7.386], [3.452, 2.501, 12.702], [5.325, 5.892, 9.981], [3.677, 9.293, 11.859], [4.506, 4.257, 7.52], [0.11, 7.644, 7.504], [5.345, 5.358, 8.433], [5.561, 6.391, 14.728], [3.329, 9.028, 7.832], [9.567, 7.525, 5.124], [6.842, 2.643, 6.901], [7.932, 3.415, 10.815], [7.094, 10.367, 13.112], [6.095, 9.496, 10.855], [7.421, 9.586, 11.764], [4.458, 4.726, 10.698], [2.097, 9.27, 14.037], [6.871, 6.116, 10.419], [1.282, 4.319, 11.698], [1.4, 6.892, 14.86], [3.062, 1.027, 13.247], [10.373, 3.71, 22.961], [3.306, 9.444, 17.522], [8.675, 8.151, 17.193], [10.371, 10.4, 21.435], [5.122, 9.282, 21.148], [6.883, 5.428, 19.245], [5.211, 6.792, 18.818], [5.121, 6.56, 20.949], [5.122, 4.03, 21.139], [6.869, 3.711, 22.958], [1.574, 5.572, 17.339], [8.621, 9.285, 21.143], [5.088, 1.509, 18.766], [6.871, 5.149, 21.429], [10.374, 6.516, 22.901], [10.369, 1.267, 22.912], [6.837, 2.677, 18.985], [1.62, 9.28, 21.144], [10.383, 5.426, 19.286], [3.319, 5.428, 19.286], [1.62, 7.808, 22.532], [3.338, 0.144, 19.273], [3.295, 4.137, 17.644], [8.622, 4.035, 21.146], [10.283, 2.652, 19.091], [3.467, 7.948, 18.877], [8.679, 0.174, 17.308], [6.946, 9.379, 17.594], [5.129, 1.309, 20.951], [8.621, 6.563, 20.946], [3.368, 8.956, 22.963], [6.885, 0.187, 19.253], [5.091, 10.451, 17.379], [5.741, 7.793, 17.116], [6.781, 4.158, 17.61], [1.621, 2.561, 22.537], [8.637, 6.855, 18.858], [5.121, 7.809, 22.535], [10.409, 4.762, 15.638], [8.344, 6.679, 15.033], [10.374, 5.147, 21.429], [3.372, 6.514, 22.904], [1.626, 6.557, 20.946], [10.37, 8.958, 22.96], [3.371, 10.394, 21.434], [10.361, 9.412, 17.529], [6.871, 6.517, 22.904], [6.872, 8.958, 22.961], [8.622, 1.315, 20.952], [1.595, 1.533, 18.834], [1.623, 4.028, 21.142], [7.155, 9.161, 15.418], [3.373, 3.708, 22.96], [3.372, 5.146, 21.43], [8.62, 7.813, 22.531], [5.123, 2.563, 22.534], [3.374, 1.266, 22.904], [8.596, 1.527, 18.812], [1.617, 1.308, 20.954], [6.962, 8.008, 19.189], [6.929, 4.35, 15.45], [6.872, 10.4, 21.436], [10.372, 4.125, 17.659], [10.385, 0.135, 19.245], [5.037, 2.941, 17.177], [8.622, 2.562, 22.538], [1.529, 8.162, 17.203], [2.944, 4.631, 15.587], [6.876, 1.268, 22.912], [10.372, 7.986, 19.046], [3.375, 2.635, 19.073], [1.628, 6.844, 18.878], [8.596, 2.91, 17.125], [5.04, 7.419, 15.762], [2.258, 7.492, 15.988], [8.479, 2.85, 13.393], [2.148, 3.51, 12.804], [5.057, 5.364, 17.36], [7.024, 5.923, 14.844], [8.548, 8.187, 15.473], [8.624, 5.46, 17.335], [4.789, 4.487, 14.929], [1.434, 5.316, 15.562], [9.176, 5.674, 15.813], [3.643, 8.021, 15.986], [1.558, 2.991, 17.382], [10.119, 8.845, 15.176], [1.637, 0.155, 17.297], [7.883, 2.528, 15.154]]}, "run_times": ["melt and quench of 2 cells with the learned potential PET-MAD, 64 runs (161 atoms): 1,920 to 4,810 s each on 4 vCPUs (AMD EPYC, Intel Xeon).", "r²SCAN relaxation, 128 runs (161 atoms): 111 to 1,269 s each on 16 vCPUs (AMD EPYC, Intel Xeon).", "HSE06 single point, 4 runs (161 atoms): 605 to 812 s each on 16 vCPUs (AMD EPYC, Intel Xeon)."]}